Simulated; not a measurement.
{"formula": "Cs2RbVO4", "space_group": "P2_1/m", "property": "refractive index and optical absorption", "method": {"name": "r²SCAN by independent particles, moved to HSE06's gap, without excitons, local fields, phonons or spin–orbit coupling", "program": "dft", "known_error": "In our tests on 54 crystals with direct gaps over 1.2 eV, it missed the refractive index measured below the gap by 3% on average, while Abbe numbers were about a quarter too high, and absorption near the edge was often only half the measured."}, "notes": ["The onsets share the error of HSE06's gap. In our tests on 35 oxides of early transition metals to which it gave over 4 eV, HSE06's gap was always wider than the measured one, mostly an edge of absorption, by 1.0 eV on average.", "Coordinates of k are in the reciprocal axes of the conventional cell.", "The remaining notes are on the crystal's structure and ground state.", "In a chromate or an alkali metal's vanadate, the gap in r²SCAN can be too wide, as four were by 15 to 23% in our tests."], "structure": {"cell": {"a": 6.868, "b": 6.436, "c": 8.268, "beta": 90.98}, "sites": [["Cs", "2e", 0.0829, 0.25, 0.173], ["Cs", "2e", 0.6816, 0.25, 0.4913], ["Rb", "2e", 0.6083, 0.25, 0.9579], ["V", "2e", 0.1798, 0.25, 0.7254], ["O", "2e", 0.198, 0.25, 0.52], ["O", "2e", 0.9405, 0.25, 0.784], ["O", "4f", 0.2942, 0.0334, 0.8045]], "relaxed_in": "r²SCAN", "starting_structure": "a guess, made by putting other elements into another crystal's structure, and relaxing or resizing it with learned potentials"}, "values": {"refractive_index_at_long_wavelengths": 1.74, "electronic_permittivity": 3.03, "refractive_index_at_589_nm": 1.77, "refractive_index_at_589_nm_by_polarisation": {"along b": 1.76, "at 16° from a": 1.77, "at 15° from c": 1.78}, "birefringence_at_long_wavelengths": 0.021, "birefringence_at_589_nm": 0.023, "abbe_number": 35, "onset_of_direct_absorption_at_1_per_μm_eV": 5.53, "onset_above_band_gap_eV": 0.08, "onset_of_direct_absorption_at_10_per_μm_eV": 5.62, "direct_absorption_at_589_nm_per_μm": 0, "efficiency_of_an_ideal_solar_cell_0.5_μm_thick_by_direct_absorption_percent": 0.0}, "ground_state": {"method": "r²SCAN", "program": "dft", "energy_above_hull_meV_per_atom": 4, "magnetic_order": "none"}, "notes_on_the_results": {"notes": ["Every transition is moved up by 1.12 eV, which makes the least direct gap 5.50 eV, as in HSE06. The band gap in HSE06 is 5.45 eV, and without phonons nothing is absorbed between the two.", "The transition across r²SCAN's least direct gap, at the zone-boundary point k = (0.5, 0, −0.5), is forbidden or nearly so: its Kane energy 2|p|²/m is under 0.01 eV. The first transition at that point whose mean Kane energy is 1 eV or more lies 0.48 eV higher.", "The polarisations' onsets lie close together: their spread, from where one reaches 1 per μm to where all do, is 0.03 eV.", "Up to 12 eV, the mean ε₂, smoothed by 0.1 eV, has 6 peaks, of which the lowest in energy and the most prominent are 4.2 at 5.9 eV, 2.8 at 7.3 eV, 4.6 at 8.1 eV and 5.0 at 8.7 eV."]}, "run_times": {"this_property": ["HSE06 single point with band energies (16 atoms, 18 k-points, bands at 9 k-points): 13 s on 16 vCPUs (AMD EPYC).", "r²SCAN single point with independent-particle optics (16 atoms, 48 k-points, 24-point k-mesh for the optics, 143 bands, k·p interpolation between the k-points): 70 s on 4 vCPUs (AMD EPYC).", "r²SCAN single point with independent-particle optics (16 atoms, 48 k-points, 1 k-point for the optics, 45 empty bands): 28 s on 4 vCPUs (AMD EPYC).", "Together these used 10 vCPU-minutes."]}}